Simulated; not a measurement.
{"formula": "PbHgMnCl6", "space_group": "P-31c", "property": "orbital make-up of the electronic states", "method": {"name": "r²SCAN+U+rVV10 (U = 1.7 eV on Mn), with Löwdin's projections of the states", "program": "our DFT code", "known_error": "In our tests on eleven compounds of Cr to Ni, VASP's U, which acts on other orbitals than our DFT code's, gave the d states 1 to 9 points more of the valence edge, in one made the lowest empty state another band's, and moved the d states' centre up by up to 0.4 eV and the anion's p down by up to 0.6 in the five where those were compared, while another choice of orbitals often changes a share by 10 to 60% of itself."}, "notes": ["Our DFT code projects the states on free atoms' orbitals, made orthogonal by Löwdin's method, and our own script averages over energy, so counts and shares are approximate.", "A shell's centre is the mean energy of the middle 80% of its filled states, over all its element's atoms, and its marks are the means around their 10% and 90% points. Its count includes its share of the bonds, so a formally empty shell has one too.", "Energies are from the valence-band top, and states are counted down to −12 eV, or −17 for Pb 6s, Pb 6p, Hg 5d and Cl 3p. A shell may have gaps between its marks, so its centre is a mean and needn't be a level. Weight in a distant band can pull a mark far out, and the centre too.", "The U lowers the filled states of the shell that it acts on and raises the empty ones, so these figures depend on its size.", "The shares of the highest filled and the lowest empty state are means over any states that are degenerate with them. Those within 0.3 eV can differ, since a flatter band nearby can outweigh that state.", "These states are calculated without spin–orbit coupling, which would split Hg 5d and Pb 6p.", "The remaining notes are on the crystal's structure and ground state.", "In our tests on five chlorides and bromides, the gap in r²SCAN with a U was up to 1.5 eV too narrow.", "With spin–orbit coupling a gap in r²SCAN+U+rVV10 is usually too narrow, so it needn't be nearer the real one than the gap without.", "r²SCAN+U+rVV10 can choose the wrong magnetic order, or give one to a crystal that really has none."], "caution": "Some of these results are doubtful; see the notes after them.", "values": {"filled_shells": {"Pb 6s": {"electrons_per_atom": 2.0, "centre_eV": -6.26, "lower_mark_eV": -7.9, "upper_mark_eV": -0.9}, "Pb 6p": {"electrons_per_atom": 1.2, "centre_eV": null, "lower_mark_eV": null, "upper_mark_eV": -1.6}, "Hg 5d": {"electrons_per_atom": 10.0, "centre_eV": -5.63, "lower_mark_eV": -5.9, "upper_mark_eV": -3.7}, "Mn 3d": {"electrons_per_atom": 5.2, "centre_eV": -2.78, "lower_mark_eV": -4.0, "upper_mark_eV": -0.6}, "Cl 3p": {"electrons_per_atom": 5.6, "centre_eV": -2.23, "lower_mark_eV": -4.4, "upper_mark_eV": -0.8}}, "shares_within_0.3_eV_of_the_valence_band_top_percent": {"Cl 3p": 65, "Mn 3d": 25, "Pb 6s": 6, "Hg 5d": 1, "Pb 6p": 1, "the rest": 1}, "shares_within_0.3_eV_of_the_conduction_band_bottom_percent": {"Cl 3p": 28, "Pb 6p": 12, "Mn 3d": 2, "the rest": 58}, "shares_of_the_highest_filled_state_percent": {"Cl 3p": 68, "Mn 3d": 20, "Pb 6s": 9, "Hg 5d": 2, "the rest": 1}, "shares_of_the_lowest_empty_state_percent": {"Cl 3p": 24, "Pb 6p": 14, "Mn 3d": 4, "the rest": 58}}, "structure": {"cell": {"a": 6.685, "c": 12.315}, "sites": [["Pb", "2b", 0, 0, 0], ["Hg", "2c", "1/3", "2/3", 0.25], ["Mn", "2d", "2/3", "1/3", 0.25], ["Cl", "12i", 0.015, 0.3664, 0.6309]], "relaxed_in": "r²SCAN+U+rVV10 (U = 1.7 eV on Mn)", "starting_structure": "a calculated one from the Alexandria database"}, "ground_state": {"method": "r²SCAN+U+rVV10", "program": "our DFT code", "energy_above_hull_meV_per_atom": 38, "magnetic_order": "antiferromagnetic"}, "notes_on_the_results": {"notes": ["Part of Pb 6p lies far down, among the s bands, which pull its lower mark down to −14.6 eV, and can pull its centre too, which comes out at −5.00 eV, so neither is given as a value.", "The rest of the states lies in shells that aren't named, such as most elements' outer s, or in no orbital, as between the atoms. At the conduction-band bottom it is so large that the named shells are a poor description. Most metals' empty p shells aren't projected on, so their neighbours' counts and shares take in part of that weight.", "The remaining notes are on the crystal's structure and ground state.", "The ground state's band edges weren't searched for again with spin–orbit coupling, so its gap with that may be too wide."]}, "run_times": {"this_property": ["Our DFT code, r²SCAN+U+rVV10 single point with density of states (36 atoms, 36 k-points, 225-point k-mesh for the density of states, spin-polarised): 4.8 min on 16 vCPUs (Intel Xeon)."]}}